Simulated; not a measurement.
{"formula": "NaCr3V2Se8", "space_group": "C2/m", "property": "effective masses", "method": {"name": "r²SCAN without spin–orbit coupling or phonons, as the bare bands' conductivity masses, averaged over each edge's carriers at 300 K", "program": "The DFT code and BoltzTraP2 26.3.1", "known_error": "We have no test on magnets, whose masses depend strongly on the functional."}, "notes": ["A carrier's mass is the harmonic mean over directions.", "The distance to the next band is the least at one k-point, among the states within 0.1 eV of the edge.", "A density-of-states mass is that of one band with both spins which would hold as many carriers.", "The moments are held in their order, which a real crystal may have lost at 300 K. Another order, even of nearly the same energy, can halve or double a heavy mass.", "Coordinates of k are in the reciprocal axes of the conventional cell.", "The remaining notes are on the crystal's structure and ground state.", "r²SCAN can choose the wrong magnetic order, or give one to a crystal that really has none."], "caution": "Some of these results are doubtful; see the notes after them.", "structure": {"cell": {"a": 19.055, "b": 3.668, "c": 8.891, "beta": 107.88}, "sites": [["Na", "2a", 0, 0, 0], ["Cr", "2d", 0, 0.5, 0.5], ["Cr", "4i", 0.1564, 0, 0.4664], ["V", "4i", 0.2102, 0, 0.8542], ["Se", "4i", 0.0798, 0, 0.6476], ["Se", "4i", 0.262, 0, 0.3427], ["Se", "4i", 0.3388, 0, 0.0115], ["Se", "4i", 0.4231, 0, 0.6924]], "relaxed_in": "r²SCAN", "starting_structure": "a calculated one, made by putting other elements into a structure from the Materials Project or the Crystallography Open Database and relaxing it with the learned potential PET-OMat"}, "values": {"electron_mass_mₑ": 0.93, "electron_masses_by_direction_mₑ": {"normal to the ab plane": 0.72, "along b": 1.0, "along a": 1.2}, "electron_density_of_states_mass_mₑ": 0.78, "effective_density_of_conduction_states_at_300_K_per_cm3": 1.7e+19, "conduction_bottom_at": "zone-boundary point k = (1, 0, 0)", "distance_to_the_next_conduction_band_of_its_spin_eV": 0.2, "distance_to_the_conduction_bottom_of_the_other_spin_eV": 0.62, "hole_mass_mₑ": 1.7, "hole_masses_by_direction_mₑ": {"at 13° from [10−1]": 1.2, "along b": 1.8, "at 28° from [101]": 3.0}, "hole_density_of_states_mass_mₑ": 2.6, "effective_density_of_valence_states_at_300_K_per_cm3": 1e+20, "valence_top_at": "near k = (0.48, 0.07, −0.05)", "distance_to_the_next_valence_band_of_its_spin_eV": 0.0, "distance_to_the_valence_top_of_the_other_spin_eV": 0.28}, "ground_state": {"method": "r²SCAN", "program": "dft", "energy_above_hull_meV_per_atom": 22, "magnetic_order": "ferromagnetic"}, "notes_on_the_results": {"notes": ["HSE06 puts the valence top at Γ, so the holes' masses may differ from these.", "The real crystal may be a metal, without these band edges.", "The remaining notes are on the crystal's structure and ground state.", "Without a U, the gap in r²SCAN of a compound with moments on an open d shell can be several times too narrow."]}, "run_times": {"this_property": ["r²SCAN single point with band energies, 7 runs (14 atoms, 150 k-points, spin-polarised): from 34 s (bands at 1 k-point) to 2.9 min (bands at 320 k-points) on 16 vCPUs (Intel Xeon), summing to 8.8 min.", "BoltzTraP2, band interpolation and Boltzmann transport (14 atoms, 10 bands, 678 irreducible k-points): 35 s on 4 vCPUs (AMD EPYC).", "Together these used 2.4 vCPU-hours."]}}